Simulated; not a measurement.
{"formula": "Y2Ru2Ge", "space_group": "C2/c", "property": "electric field gradients and quadrupole couplings", "method": {"name": "r²SCAN", "program": "dft", "known_error": "In our tests on 74 crystals, 83 quadrupole couplings of various elements lay typically 10% from the measured ones, and within 25% four times in five, though small ones can be far off."}, "notes": ["The gradients are for atoms at rest. Vzz is the tensor's principal value of largest size. A coupling is the size of eQVzz/h, for the isotope's tabulated quadrupole moment Q (Stone, IAEA, INDC(NDS)-0833, 2021)."], "caution": "Some of these results are doubtful; see the notes after them.", "structure": {"cell": {"a": 9.867, "b": 5.462, "c": 7.679, "beta": 103.94}, "sites": [["Y", "8f", 0.1428, 0.1528, 0.1437], ["Ru", "8f", 0.1388, 0.3464, 0.511], ["Ge", "4e", 0, 0.6147, 0.25]], "relaxed_in": "r²SCAN", "starting_structure": "a calculated one from the Alexandria database"}, "values": {"sites": {"Y": {"Vzz_1e21_V_per_m2": 8.91, "asymmetry": 0.8}, "Ru": {"Vzz_1e21_V_per_m2": -6.4, "asymmetry": 0.55, "isotope": "101Ru", "quadrupole_coupling_size_MHz": 71.2, "highest_NQR_line_MHz": 20.3}, "Ge": {"Vzz_1e21_V_per_m2": -10.4, "asymmetry": 0.06, "Vzz_axis": "at 18° to its shortest bond (to Ru)", "isotope": "73Ge", "quadrupole_coupling_size_MHz": 49.1, "highest_NQR_line_MHz": 8.19}}}, "ground_state": {"method": "r²SCAN", "program": "dft", "energy_above_hull_meV_per_atom": 60, "magnetic_order": "none"}, "notes_on_the_results": {"notes": ["By Löwdin's projections, Ge's p orbital along the axis of Vzz holds 1.06 electrons, and the two across it 0.97 each on average. These counts move charge from anions to cations, so they compare only between sites with like neighbours, and to about 0.03 electron. In our tests an imbalance of under 0.2 electron followed the gradient poorly.", "At Y and Ru, a coarser mesh of k-points may change the gradient by up to a quarter, or by 0.04 × 10²¹ V/m² where it is small."]}, "run_times": {"this_property": ["r²SCAN single point with electric field gradients, 2 runs (10 atoms): 19 s (1,008 k-points) and 33 s (1,920 k-points) on 16 vCPUs (AMD EPYC).", "r²SCAN single point (10 atoms, 486 k-points): 17 s on 16 vCPUs (AMD EPYC).", "Together these used 18 vCPU-minutes."]}}